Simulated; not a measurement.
{"formula": "Bi2O2Se", "space_group": "I4/mmm", "property": "an insulator's gap by self-consistent GW, the same whatever the starting functional", "method": {"name": "QSGW, starting from the crystal as relaxed in r²SCAN", "program": "VASP 6.6.1; our DFT code", "as_run": ["QSGW, by VASP on top of our DFT code's G₀W₀, on the structure that r²SCAN relaxed in our DFT code, without spin–orbit coupling or phonons. Starting from HSE06, the levels and orbitals are iterated in both G and the screening."], "by_quantity": ["band gap, least direct gap: QSGW"], "in_general": "Quasiparticle self-consistent GW iterates the levels and orbitals until they reproduce themselves, so it doesn't depend on the starting functional. Its screening lacks the attraction between electrons and holes and is too weak, so its gaps were 0.55 eV wider than measured ones on average over 154 crystals (Großmann and colleagues, 2025). Spin–orbit coupling and phonons, which both narrow gaps, are left out. Our DFT code calculates the first step and VASP the further cycles. Our own scripts extrapolate the first step in plane waves and k-points, add the cycles' change, corrected for their coarse mesh, and interpolate onto denser bands."}, "notes": ["QSGW, by VASP on top of our DFT code's G₀W₀, on the structure that r²SCAN relaxed in our DFT code, without spin–orbit coupling or phonons. Starting from HSE06, the levels and orbitals are iterated in both G and the screening."], "structure": {"cell": {"a": 3.893, "c": 12.287}, "sites": [["Bi", "4e", 0, 0, 0.3524], ["O", "4d", 0, 0.5, 0.25], ["Se", "2a", 0, 0, 0]], "relaxed_in": "r²SCAN", "starting_structure": "a calculated one from the Materials Project"}, "values": {"band_gap_by_QSGW_in_eV": 1.35, "least_direct_gap_by_QSGW_in_eV": 2.33}, "notes_on_the_results": {"notes": ["Band gap by QSGW: 1.35 eV, indirect, from the zone-boundary point k = (0.5, 0, 0.5) to Γ. The least direct gap is 2.33 eV, at Γ. Here k is in the reciprocal axes of the conventional cell.", "Between the two edge states HSE06 gives a gap of 1.09 eV, one step of GW from it gives 1.36 and QSGW gives 1.35.", "Spin–orbit coupling narrows r²SCAN's gap by 0.25 eV, which isn't included."], "on_the_method": {"caveats": ["The numerical error is about ±0.25 eV, its largest part from the wide broadening with which the cycles were run."], "uncertainty_of_the_calculation": {"band gap": "0.25 eV"}}}, "run_times": {"this_calculation": ["Our DFT code, G₀W₀@HSE06 quasiparticle energies with their ground state (5 atoms, 72 k-points, 240 bands, 100 eV screening cutoff): 2.0 min on 4 vCPUs (AMD EPYC).", "Our DFT code, G₀W₀@HSE06 quasiparticle energies with their ground state (5 atoms, 144 k-points, 240 bands, 100 eV screening cutoff): 2.4 min on 16 vCPUs (AMD EPYC).", "Our DFT code, G₀W₀@r²SCAN quasiparticle energies with their ground state, 3 runs (5 atoms, 2×2×2 k-mesh): from 8 s (240 bands, 100 eV screening cutoff) to 2.4 min (923 bands, 260 eV screening cutoff) on 4 vCPUs (Intel Xeon), summing to 3.2 min.", "Our DFT code, G₀W₀@r²SCAN quasiparticle energies with their ground state (5 atoms, 2×2×2 k-mesh, 1,728 bands, 400 eV screening cutoff): 2.1 min on 16 vCPUs (AMD EPYC).", "Our DFT code, r²SCAN single point with band energies, 2 runs (5 atoms, 243 k-points): 2 s (bands at 4 k-points) and 7 s (bands at 20 k-points) on 4 vCPUs.", "Our DFT code, r²SCAN+SOC single point with band energies (5 atoms, 147 k-points, with a search for the band edges over many further k-points): 24 s on 16 vCPUs (AMD EPYC)."]}}